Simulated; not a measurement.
{"formula": "KCoC4O4", "space_group": "C2/c", "property": "orbital make-up of the electronic states", "method": {"name": "r²SCAN, with Löwdin's projections of the states", "program": "our DFT code", "known_error": "In our tests on 61 crystals, our DFT code and VASP agreed within 0.05 eV on a centre and 1 point on a share nine times in ten, but another choice of orbitals often changes a share by 10 to 60% of itself, and typically moves a centre by 0.1 eV, or by 0.3 for an early metal's d and 0.7 for a metal's p."}, "notes": ["Our DFT code projects the states on free atoms' orbitals, made orthogonal by Löwdin's method, and our own script averages over energy, so counts and shares are approximate.", "A shell's centre is the mean energy of the middle 80% of its filled states, over all its element's atoms, and its marks are the means around their 10% and 90% points. Its count includes its share of the bonds, so a formally empty shell has one too.", "What a shell has below the lowest energy that is counted, as in the 2s bands of N, O and F, is left out, so its count can be short.", "Energies are from the valence-band top, and states are counted down to −12 eV, or −17 for K 3p. A shell may have gaps between its marks, so its centre is a mean and needn't be a level. Weight in a distant band can pull a mark far out, and the centre too.", "The shares of the highest filled and the lowest empty state are means over any states that are degenerate with them. Those within 0.3 eV can differ, since a flatter band nearby can outweigh that state.", "The rest of the states lies in shells that aren't named, such as most elements' outer s, or in no orbital, as between the atoms. Most metals' empty p shells aren't projected on, so their neighbours' counts and shares take in part of that weight.", "The remaining notes are on the crystal's structure and ground state.", "The gap in r²SCAN is typically 20 to 30% too narrow, by our tests."], "values": {"filled_shells": {"K 3p": {"electrons_per_atom": 6.0, "centre_eV": -13.07, "lower_mark_eV": -13.1, "upper_mark_eV": -13.0}, "Co 3d": {"electrons_per_atom": 7.8, "centre_eV": -1.7, "lower_mark_eV": -5.6, "upper_mark_eV": -0.1}, "C 2p": {"electrons_per_atom": 2.3, "centre_eV": -5.34, "lower_mark_eV": -6.9, "upper_mark_eV": -0.8}, "O 2p": {"electrons_per_atom": 4.5, "centre_eV": -6.16, "lower_mark_eV": -8.9, "upper_mark_eV": -3.1}}, "shares_within_0.3_eV_of_the_valence_band_top_percent": {"Co 3d": 46, "C 2p": 22, "O 2p": 18, "the rest": 14}, "shares_within_0.3_eV_of_the_conduction_band_bottom_percent": {"C 2p": 53, "O 2p": 20, "Co 3d": 16, "the rest": 11}, "shares_of_the_highest_filled_state_percent": {"Co 3d": 47, "C 2p": 21, "O 2p": 18, "the rest": 14}, "shares_of_the_lowest_empty_state_percent": {"C 2p": 54, "O 2p": 20, "Co 3d": 14, "the rest": 12}}, "structure": {"cell": {"a": 21.494, "b": 5.747, "c": 14.009, "beta": 125.97}, "sites": [["K", "8f", 0.1762, 0.0626, 0.065], ["Co", "8f", 0.1213, 0.3062, 0.2546], ["C", "8f", 0.033, 0.1772, 0.1466], ["C", "8f", 0.1047, 0.4795, 0.3397], ["C", "8f", 0.149, 0.4943, 0.6933], ["C", "8f", 0.1847, 0.0837, 0.3398], ["O", "8f", 0.0262, 0.0944, 0.4223], ["O", "8f", 0.0938, 0.4002, 0.8946], ["O", "8f", 0.1681, 0.35, 0.6572], ["O", "8f", 0.2247, 0.0684, 0.8998]], "relaxed_in": "r²SCAN", "starting_structure": "a measured one from the Crystallography Open Database"}, "ground_state": {"method": "r²SCAN", "program": "our DFT code", "energy_above_hull_meV_per_atom": 272, "magnetic_order": "none"}, "notes_on_the_results": {"notes": ["The highest energy at which K 3p holds most of the states is −13.04 eV, and the next band begins 3.25 eV above that."]}, "run_times": {"this_property": ["Our DFT code, r²SCAN single point with density of states (40 atoms, 5×5×5 k-mesh, 11×11×11 k-mesh for the density of states): 5.8 min on 16 vCPUs (AMD EPYC)."]}}